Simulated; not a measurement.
{"formula": "Ba3Bi2TeO9", "space_group": "P-3c1", "property": "relaxed structure and ground state", "method": {"name": "PBE0", "program": "dft", "in_general": "The crystal is relaxed with density functional theory in a plane-wave PAW code, using PBE0, a hybrid functional with a quarter of exact exchange, with spin. DFT starts from a learned potential's guess (PET-MAD or PET-OMat) where that lies near the starting structure, and from the starting structure too where the guess goes far. A few collinear magnetic orders are tried wherever a moment survives, and the relaxation keeps the starting symmetry unless such an order lowers it. All this is at 0 K, for perfectly ordered crystals, without zero-point energy, spin–orbit coupling, a Hubbard U or long-range dispersion forces. Here r²SCAN relaxes each crystal first and searches its magnetic orders. PBE0 then relaxes it again on a coarser k-mesh, and its energy is corrected to the usual mesh by the change that r²SCAN shows between the two. In HSE06, where we tested it, that leaves an error of about 2 meV per atom in an insulator, and up to 20 in a metal. Where both functionals give a crystal no moments and a gap of over 0.15 eV, and r²SCAN shows that the coarser mesh displaces its structure, that is corrected in the same way.", "caveats": ["Here k is in the reciprocal axes of the conventional cell. PBE0 is meant for wide gaps. In our tests, those that it put under 5 eV were 0.5 eV too wide on average, though ZnO's and AgCl's were a little too narrow.", "Spin–orbit coupling, which is left out, may narrow this gap. In our tests on 266 insulators with bismuth, pooled over methods from PBE and r²SCAN to hybrids and G₀W₀, it took 0.45 eV off the gap in the median, and up to 1.7."]}, "values": {"volume_Å3_per_atom": 16.43, "density_g_per_cm3": 7.42, "formation_energy_eV_per_atom": -1.935, "band_gap_eV": 3.82, "least_direct_gap_eV": 3.95, "magnetic_order": "none"}, "structure": {"cell": {"a": 6.197, "c": 14.82}, "sites": [["Ba", "2a", 0, 0, 0.25], ["Ba", "4d", "1/3", "2/3", 0.0794], ["Bi", "4d", "1/3", "2/3", 0.3314], ["Te", "2b", 0, 0, 0], ["O", "6f", 0.4445, 0, 0.25], ["O", "12g", 0.0733, 0.2844, 0.9252]], "relaxed_in": "PBE0", "starting_structure": "a measured one from the Crystallography Open Database", "before_relaxation": {"space_group": "P-3c1", "cell": {"a": 6.183, "c": 14.864}, "sites": [["Ba", "2a", 0, 0, 0.25], ["Ba", "4d", "1/3", "2/3", 0.081], ["Bi", "4d", "1/3", "2/3", 0.3314], ["Te", "2b", 0, 0, 0], ["O", "6f", 0.4543, 0, 0.25], ["O", "12g", 0.0866, 0.2882, 0.926]]}}, "measured": ["Measured at an unlisted temperature: a = 6.183 Å and c = 14.864 Å (Park and Woodward, International Journal of Inorganic Materials 2, 153, 2000; COD 1521722). The relaxed volume is 0.2% larger. In the measured cell, the relaxed fractional coordinates put every atom within 0.08 Å of its measured place."], "notes_on_the_results": {"notes": ["Relaxed Ba₃Bi₂TeO₉: space group P-3c1, 30 atoms in the primitive cell, 16.43 Å³ per atom, 7.42 g/cm³", "Neighbours: Ba1 has 12 O (3 at 2.75, 6 at 3.04 and 3 at 3.44 Å) [distorted BaO₁₂ cuboctahedron]. Ba2 has 9 O (3 at 2.69, 3 at 3.10 and 3 at 3.12 Å) [3 more O at 3.54 Å]. Bi has 6 O (3 at 2.18 and 3 at 2.51 Å). Te has 6 O at 1.93 Å [TeO₆ octahedron]. O1 has 2 Bi at 2.18 Å (162° apart) and 4 Ba (1 at 2.75, 2 at 3.12 and 1 at 3.44 Å). O2 has 1 Te at 1.93 Å, 1 Bi at 2.51 Å and 3 Ba (1 at 2.69, 1 at 3.04 and 1 at 3.10 Å). The shortest Ba–Bi distance is 3.67 Å and Ba–Te 3.71 Å.", "Formation energy: −1.935 eV per atom, from bcc Ba (space group Im-3m), rhombohedral Bi (space group R-3m), trigonal Te (space group P3_121) and O₂ molecules.", "Magnetism: no moments.", "r²SCAN had relaxed the crystal to 16.51 Å³ per atom.", "Band gap (PBE0): 3.82 eV, indirect, from a point near k = (0.01, 0.24, 0.11) to Γ. At their nearest, the two edges' k-points lie 0.29 Å⁻¹ apart. The least direct gap is 3.95 eV, at Γ. Spin–orbit coupling, which is left out, may narrow this gap. In our tests on 266 insulators with bismuth, pooled over methods from PBE and r²SCAN to hybrids and G₀W₀, it took 0.45 eV off the gap in the median, and up to 1.7. On this structure r²SCAN's gap is 2.63 eV, and its least direct gap is 2.74 eV. Here k is in the reciprocal axes of the conventional cell. PBE0 is meant for wide gaps. In our tests, those that it put under 5 eV were 0.5 eV too wide on average, though ZnO's and AgCl's were a little too narrow."]}, "run_times": {"this_calculation": ["r²SCAN single point (30 atoms, 36 k-points, spin-polarised): 11 s on 16 vCPUs (AMD EPYC).", "r²SCAN single point, 3 runs (30 atoms): from 8 s (9 k-points) to 27 s (72 k-points) on 4 vCPUs, summing to 56 s.", "r²SCAN relaxation (30 atoms, 36 k-points, 5 steps): 14 s on 16 vCPUs (AMD EPYC).", "PBE0 relaxation (30 atoms, 9 k-points, 6 steps): 74 s on 16 vCPUs (AMD EPYC).", "r²SCAN single point with band energies, 3 runs (30 atoms, 36 k-points): from 12 s (bands at 15 k-points) to 16 s (bands at 34 k-points) on 16 vCPUs, summing to 40 s.", "PBE0 single point with band energies (30 atoms, 36 k-points, bands at 1 k-point): 56 s on 16 vCPUs (AMD EPYC).", "Together these used 56 vCPU-minutes."]}}